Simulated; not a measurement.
{"material": "amorphous Al₅₅Si₄₅ oxide", "family": "silicate glasses and oxynitrides", "design": {"base": "Al", "second": "Si", "second_percent": 45, "third": null, "third_percent": 0, "fourth": null, "fourth_percent": 0, "nitrogen": 0}, "nominal_atomic_percent": {"Al": 20.18, "O": 63.3, "Si": 16.51}, "method": "The learned potential PET-MAD-S 1.6 cooled 6 melts of about 99 atoms (starting temperature 3800 to 4000 K) at 83 to 87 K/ps, with its pressure corrected to DFT's, to 45% of their starting temperature, and then to 300 K in a few ps. r²SCAN+rVV10 then relaxed each glass's atoms and volume at 0 K. Springs kept the hot anions from pairing. So fast a quench leaves more disorder than a real glass has, and the composition may really crystallise or unmix. VASP then calculated the cells in r²SCAN+rVV10 at one k-point, without spin. A cell counts as relaxed if no force is over 0.15 eV/Å. A learned potential proposes how the ions follow a strain or a field, and directions in which it slides are pinned. That can leave one cell's modulus a fifth too high. The moduli are Voigt's averages, an upper bound. Neighbours are counted within 1.32 times the cation's usual distance to its three nearest anions, and their means are over the cations. The mean bond length averages each kind of bond's median. The formation energy is from the elements' crystals and molecules, whose runs had their own cutoff and k-meshes, with no correction. The electrons' responses are plain r²SCAN's. The spectrum is of independent electrons on a finer mesh, with the empty bands raised by HSE06's shift. Tauc's line is fitted where α is 30,000 to 200,000 per cm, and no gap is given where it ends well below the cells' lowest transitions. The index is at 633 nm, from ε∞ in a finite field, with that spectrum's dispersion.", "check_against_measurements": {"summary": "Against measurements on dense films and bulk glasses of oxides and oxynitrides, this method's mean error, and its root-mean-square error in a change, were: density 1% low and 5% (45 cases); Young's modulus 18% low and 21% (29 cases); index 1% high and 3% (34 cases); dielectric constant κ 3% low and 37% (76 cases); Tauc gap 13% low and 23% (31 cases, and 1 with no value). Over amorphous materials of all sorts, they were 1% high and 2% for 50 bond lengths, and 1% high and 13% for 53 coordination numbers. No formation energy or thermal conductivity was compared.", "properties": {"density": {"bar": "met", "least_change_taken_as_resolved": "12%"}, "Young's modulus": {"bar": "missed, with an error in a change of 21% (23% among films), against a bar of 11% and 64% for predicting no change", "least_change_taken_as_resolved": "26%"}, "refractive index": {"bar": "missed, with an error in a change of 4.1% among films, against a bar of 3.5% and 19% for predicting no change", "least_change_taken_as_resolved": "7%"}, "dielectric constant κ": {"bar": "missed, with an error in a change of 37% (45% among films), against a bar of 15% and 90% for predicting no change", "least_change_taken_as_resolved": "45%"}, "Tauc gap": {"bar": "missed, with an error in a change of 23%, against a bar of 9% and 39% for predicting no change", "least_change_taken_as_resolved": "26%"}, "mean bond length": {"bar": "missed, with an error in a change of 2.7% among films, against a bar of 2% and 22% for predicting no change", "least_change_taken_as_resolved": "4%"}, "mean coordination number": {"bar": "missed, with an error in a change of 13% (15% among films), against a bar of 10% and 69% for predicting no change", "least_change_taken_as_resolved": "17%"}}}, "density_g_per_cm3": {"mean": 2.649, "standard_error": 0.06, "cells": 6}, "youngs_modulus_gpa": {"mean": 97.641, "standard_error": 7.984, "cells": 5}, "refractive_index": {"mean": 1.585, "standard_error": 0.004, "cells": 4}, "static_dielectric_constant": {"mean": 6.276, "standard_error": 0.164, "cells": 4}, "tauc_gap_ev": {"mean": 6.197, "standard_error": 0.055, "cells": 4}, "mean_coordination": {"mean": 4.188, "standard_error": 0.028, "cells": 6}, "mean_bond_length_angstrom": {"mean": 1.716, "standard_error": 0.003, "cells": 6}, "formation_energy_ev_per_atom": {"mean": -3.05, "standard_error": 0.005, "cells": 6}, "reuss_lower_bound_on_youngs_modulus_gpa": 85.365, "neighbours": {"Al": {"O": {"number": 4.308, "median_distance_angstrom": 1.787}}, "O": {"Al": {"number": 1.375, "median_distance_angstrom": 1.787}, "Si": {"number": 1.053, "median_distance_angstrom": 1.624}}, "Si": {"O": {"number": 4.041, "median_distance_angstrom": 1.624}}}, "spectrum": {"note": "Near and below the gap it includes the defect states that so fast a quench leaves.", "photon_energy_ev": [5.2, 5.7, 6.2, 6.7, 7.2, 7.7, 8.2, 8.7, 9.2], "epsilon_2": [0.0, 0.004, 0.016, 0.061, 0.164, 0.296, 0.46, 0.696, 0.865]}, "notes_on_the_results": {"remarks": ["Cell 5 gave no elastic constants. They came out unstable, which this method's noise can cause.", "HSE06's highest filled and lowest empty levels at Γ, which may be a defect's, lie 5.82, 5.13, 5.90, 5.82 eV apart in the cells. It puts the six levels on each side of the gap 1.16 eV further apart, on average, than r²SCAN does.", "Tauc's line is fitted to the cells' mean r²SCAN spectrum of independent electrons, raised by that much, where α is 30,000 to 200,000 cm⁻¹. α first reaches 10,000 cm⁻¹ at 6.65 eV and 100,000 cm⁻¹ at 8.20 eV.", "The cells' own indices are 1.591, 1.585, 1.590, 1.575, and those cells' mean density is 2.735 g/cm³."]}, "run_times": ["melt and quench on the learned potential PET-MAD-S 1.6 (with VASP's single points, to correct its pressure), 6 runs (98 to 101 atoms): 2,714 to 7,546 s each on 4 vCPUs (AMD EPYC, Intel Xeon).", "r²SCAN+rVV10 relaxation in VASP, 6 runs (98 to 101 atoms): 190 to 338 s each on 16 vCPUs (AMD EPYC, Intel Xeon).", "r²SCAN response to a field in VASP, 4 runs (98 to 101 atoms): 876 to 1,297 s each on 16 vCPUs (AMD EPYC).", "r²SCAN+rVV10 force constants in VASP, 4 runs (98 to 101 atoms): 350 to 578 s each on 16 vCPUs (AMD EPYC, Intel Xeon).", "r²SCAN+rVV10 elastic constants in VASP, 5 runs (98 to 101 atoms): 525 to 817 s each on 16 vCPUs (AMD EPYC, Intel Xeon).", "HSE06 levels in VASP, 4 runs (98 to 101 atoms): 114 to 176 s each on 16 vCPUs (AMD EPYC).", "r²SCAN optical spectrum in VASP, 4 runs (98 to 101 atoms): 331 to 542 s each on 16 vCPUs (AMD EPYC, Intel Xeon).", "r²SCAN+rVV10 elastic constants in VASP, with no result: 901 s on 16 vCPUs (AMD EPYC)."]}